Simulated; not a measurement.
{"formula": "Rh2MoIn", "space_group": "P4/mmm", "property": "optical response and colour of a metal", "method": {"name": "r²SCAN", "program": "dft", "known_error": "In our tests on 21 metals, its reflectance near 633 nm missed the measured one by 4 percentage points in the median, but by 19 to 28 in copper, TiN and AuAl₂, and in an earlier test by 38 in VN."}, "notes": ["The spectrum is that of independent particles, without local fields or spin–orbit coupling. The free electrons' damping isn't calculated, but taken as 0.1 eV. The transitions between bands are smeared by 0.1 eV, and their lifetimes, which would smooth peaks and dips, are left out.", "A reflectance is a flat surface's at normal incidence, and the colour is that of its mirror reflection in daylight. They and ε are means over polarisations. The film is free-standing and has that mean ε, and the sunlight is AM1.5G. The sphere is far smaller than the wavelength, and a value for a range is a mean over photon energy. The dip is the lowest clear local minimum from 390 to 750 nm, and its place is only rough.", "The lowest plasmon is taken as the first energy at which ε₁ rises through zero with an ε₂ under 2, or under 5 if that zero is sharp. The strongest peak of energy loss can lie far higher. Over 8 eV ε₁ often grazes zero, so the plasmon can be many eV wide, and another zero could have counted. Its energy hasn't been tested against measurement."], "structure": {"cell": {"a": 2.867, "c": 7.528}, "sites": [["Rh", "2g", 0, 0, 0.2376], ["Mo", "1c", 0.5, 0.5, 0], ["In", "1d", 0.5, 0.5, 0.5]], "relaxed_in": "r²SCAN", "starting_structure": "a calculated one from the Alexandria database"}, "values": {"unscreened_plasma_energy_of_free_electrons_eV": 5.65, "polarisation_of_plasmon_and_onset": "none, as they are those of the mean ε", "lowest_plasmon_eV": 11.93, "interband_onset_eV": null, "reflectance_percent": {"450 nm": 54, "550 nm": 61, "633 nm": 62, "650 nm": 62}, "permittivity_at_633_nm": {"ε1": -2.2, "ε2": 30}, "dip_in_reflectance": {"wavelength_nm": 460, "reflectance_percent": 53}, "interband_ε2": {"0.5 eV": 36, "0.75 eV": 40, "1 eV": 43, "1.25 eV": 45, "1.5 eV": 41, "2 eV": 30, "3 eV": 20, "5 eV": 9.5}, "plasmonic_quality_−ε1/ε2_at_633_nm": 0.07, "colour_CIELAB": {"L*": 82, "a*": 1, "b*": 6, "C*": 6}, "sunlight_absorbed_by_an_opaque_piece_percent": 36, "daylight_through_a_10_nm_film_percent": 17, "width_of_hyperbolic_range_eV": 0.0, "absorption_of_a_small_sphere_in_water_um2_per_um3": {"400 to 700 nm": 11, "700 to 1350 nm": 3.4}, "mean_interband_ε2_from_800_to_2500_nm": 42}, "ground_state": {"method": "r²SCAN", "program": "dft", "energy_above_hull_meV_per_atom": 57, "magnetic_order": "none"}, "notes_on_the_results": {"notes": ["The free electrons' plasma energy is 5.65 eV (5.6 across c and 5.7 along c). The mean ε₁ first rises through zero at 0.92 eV, but with an ε₂ of 43 that is too damped to count as a plasmon. The lowest zero that is sharp, or has little loss, is the plasmon at 11.93 eV.", "Up to 8 eV, the mean ε₂ of the transitions between bands has a local peak of 46 at 1.2 eV. It is already over 1 at 0.3 eV, the lowest energy that is looked at, so no onset is given. A clear window, in which it stays under 1 just above the plasmon, is looked for only where the plasmon lies under 5 eV.", "At 633 nm, by axis, ε is 0.55 + 32i across c and −7.7 + 24i along c. Depending on the polarisation, it reflects 61% across c and 63% along c, a contrast of 2 points.", "The absorption of a small sphere of it in water has no strong, clear peak between 0.5 and 5 eV, but rises to 52 μm² per μm³ by 5 eV. The sphere's plasmon needs ε₁ near −3.5 and a small ε₂.", "From 2.53 eV to 3.40 eV, ε₁ is negative for one polarisation and positive for another, and that is the widest of several such stretches. But to count as hyperbolic it has to be larger in size than ε₂ in both, and no such range is 0.05 eV wide. Within that stretch it comes nearest at 2.96 eV, where ε is −4.4 + 21i across c and 7.8 + 20i along c."]}, "run_times": {"this_property": ["r²SCAN single point with independent-particle optics (4 atoms, 968 k-points, 484-point k-mesh for the optics, 67 bands, k·p interpolation between the k-points): 33 s on 4 vCPUs (AMD EPYC)."]}}